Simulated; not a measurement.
{"formula": "Rh5Cu", "space_group": "Cm", "property": "magnetic ground state among collinear orders", "method": {"name": "r²SCAN", "program": "dft", "known_error": "On metals with no moment on V to Ni or in an f shell in our tests, it told rightly whether a magnet has a net moment or is an antiferromagnet in 4 of 7, gave moments to 7 of 18 that have no magnetic order, and made weak magnets' moments several times too large. Its competing phases and elements may have used any of our builds. Put on one zero, their energies agreed within 0.13 meV per atom in nine of ten, but about one magnetic run in fifty ended in another state."}, "notes": ["The moments are spins alone, and a site's is that within a sphere whose radius is about 0.4 of its atom's shortest bond.", "A label such as Rh1 counts that element's sites, in the structure's order.", "The polarisation is averaged over about 0.1 eV."], "caution": "Some of these results are doubtful; see the notes after them.", "structure": {"cell": {"a": 9.768, "b": 2.695, "c": 6.374, "beta": 104.89}, "sites": [["Rh", "2a", 0, 0, 0], ["Rh", "2a", 0.0537, 0, 0.6074], ["Rh", "2a", 0.3306, 0, 0.6631], ["Rh", "2a", 0.6643, 0, 0.3314], ["Rh", "2a", 0.7221, 0, 0.9462], ["Cu", "2a", 0.3873, 0, 0.2778]], "relaxed_in": "r²SCAN", "starting_structure": "a calculated one from the Alexandria database"}, "values": {"magnetic_order": "ferromagnetic", "kind_of_order_is_decided_in_this_method": false, "net_moment_μB_per_formula_unit": 2.04, "magnetisation_T": 0.29, "site_moments_μB": {"Rh1": 0.32, "Rh2": 0.58, "Rh3": 0.31, "Rh4": 0.36, "Rh5": 0.42, "Cu": 0.11}, "spin_polarisation_at_fermi_level_percent": 12, "list_of_orders": [{"order": "parallel spins", "energy_meV_per_magnetic_atom": 0}, {"order": "no moments", "energy_meV_per_magnetic_atom": 2.9}]}, "ground_state": {"method": "r²SCAN", "program": "dft", "energy_above_hull_meV_per_atom": 65}, "notes_on_the_results": {"notes": ["By their coarse meshes of k-points, the list's energies can be several meV off.", "The magnetic order is undecided, since the lowest states are too close to rank with confidence. One of them has no moments, and the values are for another. DFT often gives a metal weak moments that the real one lacks, so this one's may not be real.", "This is the lowest state found from 12 collinear starts. The list's distances and energies, per Rh, are from rougher runs with fewer k-points, on the structure relaxed from parallel spins. With the two compared states relaxed and with the full k-points, the best other state lies 2.8 meV per Rh higher.", "The ground state leaves out spin–orbit coupling, which is strong on Rh, and can change or remove the moments, and with them the order and any gap."]}}